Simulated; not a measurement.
{"reaction": "Si(NEt2)4 → Si(NEt2)3 + NEt2", "what": "Loss of NEt2 from tetrakis(diethylamino)silane as a radical, in the gas", "ligands": {"NEt2": "diethylamido"}, "about": "Each species is calculated as one uncharged molecule in vacuum, in its lowest form found, whatever its form in a real solid, liquid or vapour. Molecules are chosen to fill series, and some have never been made.", "series": ["Loss of NEt2 from M(NEt2)4 as a radical, in the gas", "Loss of X from SiX4 as a radical, in the gas", "Loss of NEt2 from Si(NEt2)Z3 as a radical, in the gas", "Loss of NEt2 from Si(NEt2)ₙH₄₋ₙ as a radical, in the gas"], "method": {"program": "The DFT code, in Gaussian basis sets, with all electrons and scalar relativity (X2C).", "structures": "Shapes, conformers and spins were searched with the learned potential OrbMol-v2. The lowest few of each spin were then relaxed in PBE0-D3(BJ), which also gave the harmonic vibrations. That used x2c-TZVPPall on C and H, and the energies' basis on other atoms.", "energies": "Single points on those structures, each with a search for lower electronic states, in x2c-TZVPPall (quadruple zeta from K on) with added diffuse functions, and with no counterpoise correction. Open shells are unrestricted, and so is a singlet where that lowers it. Each species has the spin that is lowest in ωB97M-V, which is the main method. ωB97M(2) is a double hybrid.", "thermal_terms": "An ideal gas at 1 bar, of rigid rotors with PBE0-D3(BJ)'s unscaled harmonic vibrations. The entropy of modes under about 100 cm⁻¹ is damped by Grimme's formula. Only one conformer counts, so entropies and free energies of floppy molecules are rough. All the methods share these terms, and the spin–orbit shift.", "charges_and_bond_orders": "Intrinsic charges and spin populations come from the DFT code's own form of intrinsic atomic orbitals, and bond orders are Wiberg–Mayer indices in similar orbitals.", "spin_orbit_coupling": "Only degenerate radicals' first-order lowering is counted, from their PBE0 orbitals, or for a free atom from the DFT code's built-in PBE atom."}, "check_against_measurements": "This reaction counts as unchecked, as the check had too few cases like it. On 36 measured main-group bond enthalpies (nearly all to H, halogens or alkyls, and none of them to Ga or In), ωB97M-V is off by a mean of 10 kJ/mol (3.1%), and passes the marks that were set beforehand.", "check_of_the_search": "Of 139 random reactions that were searched again, with 2.5 times the effort and other random starts, 0 of 263 species and 2 of 32 saddles came out over 4 kJ/mol lower. The largest fall in a barrier was 41 kJ/mol (13%). The reaction enthalpies moved by a mean of 0.1 kJ/mol (0.04%). That leaves out 1 whose repeat hadn't ended.", "products_less_reactants": {"enthalpy_at_298_K_kJ_per_mol": {"ωB97M-V": 423.4, "PBE0-D3(BJ)": 383.6, "r²SCAN-D4": 367.7, "ωB97M(2)": 418.2}, "agreement": "The 4 values agree on its sign. They span 56 kJ/mol, or 13% of ωB97M-V's.", "its_parts_kJ_per_mol": {"ωB97M-V electronic energy": 439.4, "spin–orbit shift": 0.0, "PBE0-D3(BJ) zero-point energy": -21.1, "heating to 298 K": 5.1}, "PBE0-D3(BJ)_entropy_at_298_K_J_per_mol_K": 254, "ωB97M-V_Gibbs_energy_at_1_bar_kJ_per_mol": {"298 K": 348, "500 K": 299, "700 K": 253}, "D3(BJ)_dispersion's_part_of_PBE0's_value_kJ_per_mol": 46.3}, "the_broken_bond_in_PBE0-D3(BJ)": {"ligand": "NEt2", "distances_Å": {"Si–N": 1.724}, "bond_order": 0.81, "relaxed_force_constant_N_per_m": 409, "ligand's_intrinsic_charge_e": -0.37, "ligand's_Bader_charge_e": -0.79, "electronic_energy_to_part_the_unrelaxed_fragments_kJ_per_mol": 430, "their_relaxation_afterwards_kJ_per_mol": {"the rest": -13, "the ligand": -18}}, "ceilings_on_the_rate": {"method": "A rough ceiling, as no path was searched: the equilibrium constant, times the rate at which the two products would rejoin if every collision of hard spheres 5 Å across did so, and at most kT/h. A barrier to rejoining, a change of spin or the need to line up makes the real rate lower, perhaps by powers of ten. It's the forward rate alone, in the high-pressure limit, so a small molecule at a reactor's pressure can be far slower, and a surface far faster. The rates aren't checked against measurements, and an error of 10 kJ/mol changes one 8-fold at 300 °C. The methods share their entropies, whose error can be tenfold too, and isn't in the spread.", "200 °C": {"log10_of_the_rate_per_s": {"ωB97M-V": -24.0, "PBE0-D3(BJ)": -19.7, "r²SCAN-D4": -17.9, "ωB97M(2)": -23.5}, "spread_across_methods_in_powers_of_ten": 6.2, "in_ωB97M-V": {"set_by": "the products' parting", "ΔH_kJ_per_mol": 423, "log10_of_the_prefactor_of_exp(−ΔH/RT)_per_s": 22.6}}, "300 °C": {"log10_of_the_rate_per_s": {"ωB97M-V": -16.1, "PBE0-D3(BJ)": -12.4, "r²SCAN-D4": -11.0, "ωB97M(2)": -15.6}, "spread_across_methods_in_powers_of_ten": 5.1, "in_ωB97M-V": {"set_by": "the products' parting", "ΔH_kJ_per_mol": 422, "log10_of_the_prefactor_of_exp(−ΔH/RT)_per_s": 22.4}}, "400 °C": {"log10_of_the_rate_per_s": {"ωB97M-V": -10.5, "PBE0-D3(BJ)": -7.4, "r²SCAN-D4": -6.1, "ωB97M(2)": -10.1}, "spread_across_methods_in_powers_of_ten": 4.3, "in_ωB97M-V": {"set_by": "the products' parting", "ΔH_kJ_per_mol": 421, "log10_of_the_prefactor_of_exp(−ΔH/RT)_per_s": 22.2}}}, "species": [{"species": "Si(NEt2)4", "name": "tetrakis(diethylamino)silane", "formula": "C16H40N4Si", "spin": "singlet", "starts_relaxed": {"by the learned potential": 56, "by DFT, until clearly higher": 2}, "in_PBE0-D3(BJ)": {"bonds_to_the_centre": [{"ligand": "NEt2", "count": 4, "distances_Å": {"Si–N": 1.724}, "bond_order": 0.81, "relaxed_force_constant_N_per_m": 409, "ligand's_intrinsic_charge_e": -0.37}], "angles_degrees": {"N–Si–N": [106, 111]}, "centre's_charge_e": {"intrinsic": 1.47, "Bader": 3.15}, "dipole_moment_D": 0.0, "highest_filled_level_eV": -5.8, "orbital_gap_eV": 5.64, "zero_point_energy_kJ_per_mol": 1474.0, "entropy_at_298_K_J_per_mol_K": 733, "strongest_harmonic_infrared_bands_[cm⁻¹,km/mol]": [[1063, 312], [1228, 273], [1242, 253], [2956, 282], [3123, 362]], "atoms_Å": "Si 0.000 0.000 0.000; C -3.391 -1.317 1.620; C -2.651 -0.248 0.832; N -1.559 -0.737 0.018; C -1.939 -1.630 -1.063; C -1.676 -3.101 -0.782; H -3.870 -2.043 0.960; H -4.174 -0.861 2.230; H -2.713 -1.860 2.282; H -3.382 0.287 0.204; H -2.246 0.491 1.526; H -1.414 -1.351 -1.982; H -3.004 -1.480 -1.281; H -0.611 -3.270 -0.620; H -2.207 -3.437 0.109; H -1.995 -3.720 -1.625; C 1.227 2.470 -2.873; C 1.219 2.081 -1.403; N 0.003 1.439 -0.950; C -1.192 2.264 -0.999; C -2.112 1.965 -2.172; H 1.063 1.601 -3.512; H 2.189 2.914 -3.139; H 0.453 3.205 -3.098; H 1.417 2.984 -0.804; H 2.048 1.398 -1.210; H -1.763 2.154 -0.071; H -0.888 3.318 -1.029; H -2.983 2.625 -2.162; H -2.465 0.934 -2.121; H -1.596 2.093 -3.125; C 3.158 -1.608 0.694; C 1.830 -2.047 0.098; N 1.176 -1.036 -0.717; C 1.294 -1.223 -2.148; C 2.710 -1.126 -2.691; H 3.866 -1.318 -0.083; H 3.012 -0.748 1.349; H 3.605 -2.413 1.283; H 1.979 -2.946 -0.513; H 1.168 -2.357 0.913; H 0.672 -0.469 -2.635; H 0.878 -2.201 -2.438; H 3.159 -0.160 -2.454; H 2.706 -1.244 -3.778; H 3.353 -1.906 -2.280; C 0.630 2.744 2.261; C 1.301 1.412 1.965; N 0.379 0.335 1.648; C 0.139 -0.610 2.719; C -0.547 -0.026 3.944; H 1.373 3.508 2.504; H 0.065 3.083 1.392; H -0.063 2.662 3.099; H 2.009 1.554 1.141; H 1.913 1.108 2.823; H -0.475 -1.419 2.318; H 1.087 -1.071 3.039; H 0.065 0.744 4.418; H -1.509 0.419 3.684; H -0.721 -0.809 4.686"}}, {"species": "Si(NEt2)3", "name": "tris(diethylamido)silicon", "formula": "C12H30N3Si", "spin": "doublet", "⟨S²⟩_in_ωB97M-V": 0.752, "starts_relaxed": {"by the learned potential": 60, "by DFT, until clearly higher": 2}, "in_PBE0-D3(BJ)": {"bonds_to_the_centre": [{"ligand": "NEt2", "count": 3, "distances_Å": {"Si–N": 1.732}, "bond_order": 0.9, "relaxed_force_constant_N_per_m": 383, "ligand's_intrinsic_charge_e": -0.33}], "angles_degrees": {"N–Si–N": [109, 110]}, "centre's_charge_e": {"intrinsic": 0.99, "Bader": 2.32}, "centre's_intrinsic_spin_population": 0.69, "dipole_moment_D": 0.8, "highest_filled_level_eV": -4.29, "orbital_gap_eV": 3.35, "zero_point_energy_kJ_per_mol": 1100.3, "entropy_at_298_K_J_per_mol_K": 650, "strongest_harmonic_infrared_bands_[cm⁻¹,km/mol]": [[1052, 186], [3010, 135], [3046, 152], [3121, 230], [3128, 156]], "atoms_Å": "Si 0.000 0.000 0.000; C 0.187 2.295 -2.992; C 0.506 0.856 -2.614; N -0.416 0.276 -1.659; C -1.690 -0.095 -2.243; C -2.621 -0.830 -1.300; H 0.909 2.671 -3.720; H 0.225 2.941 -2.112; H -0.807 2.389 -3.434; H 0.517 0.237 -3.522; H 1.511 0.815 -2.193; H -1.505 -0.724 -3.126; H -2.209 0.799 -2.616; H -2.170 -1.756 -0.941; H -3.548 -1.077 -1.820; H -2.876 -0.222 -0.430; C 3.062 -1.808 0.892; C 2.572 -0.908 -0.231; N 1.707 0.169 0.209; C 2.354 1.269 0.892; C 3.064 2.238 -0.043; H 3.710 -2.597 0.502; H 3.633 -1.250 1.636; H 2.213 -2.274 1.396; H 2.018 -1.515 -0.955; H 3.429 -0.498 -0.780; H 1.595 1.813 1.456; H 3.070 0.885 1.629; H 3.823 1.735 -0.645; H 3.561 3.027 0.525; H 2.351 2.706 -0.725; C -2.144 0.271 2.946; C -0.840 0.879 2.451; N -0.811 1.132 1.024; C -1.584 2.262 0.557; C -0.913 3.603 0.815; H -2.110 0.107 4.025; H -2.320 -0.688 2.456; H -2.996 0.921 2.737; H -0.632 1.807 2.999; H -0.017 0.199 2.692; H -1.741 2.145 -0.517; H -2.580 2.259 1.016; H -0.732 3.766 1.879; H 0.048 3.656 0.300; H -1.540 4.424 0.456"}}, {"species": "NEt2", "name": "diethylaminyl radical", "formula": "C4H10N", "smiles": "CC[N]CC", "spin": "doublet", "⟨S²⟩_in_ωB97M-V": 0.754}], "run_times": ["search over shapes, conformers and spins, with the learned potential OrbMol-v2, 3 runs (15 to 61 atoms): 29 to 647 s each on 4 vCPUs (AMD EPYC).", "PBE0-D3(BJ) relaxations and vibrations, in the DFT code (61 atoms): 655 s on 32 vCPUs (AMD EPYC).", "single points in four functionals, with PBE0's charges and bond orders, in the DFT code (61 atoms): 327 s on 32 vCPUs (AMD EPYC).", "PBE0-D3(BJ) relaxations and vibrations, in the DFT code (46 atoms): 783 s on 16 vCPUs (AMD EPYC).", "single points in four functionals, with PBE0's charges and bond orders, in the DFT code (46 atoms): 316 s on 16 vCPUs (AMD EPYC).", "PBE0-D3(BJ) relaxations and vibrations, in the DFT code (15 atoms): 48 s on 4 vCPUs (AMD EPYC).", "single points in four functionals, with PBE0's charges and bond orders, in the DFT code (15 atoms): 64 s on 4 vCPUs (AMD EPYC).", "PBE0-D3(BJ) single points of the two unrelaxed fragments, in the DFT code (46 atoms): 15 s on 16 vCPUs (AMD EPYC)."]}